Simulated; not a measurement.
{"formula": "LiInSe2", "space_group": "Pna2_1", "property": "effective masses", "method": {"name": "r²SCAN+rVV10 without spin–orbit coupling or phonons, as the bare bands' conductivity masses, averaged over each edge's carriers at 300 K", "program": "The DFT code and BoltzTraP2 26.3.1", "known_error": "In our tests against HSE06 with spin–orbit coupling, r²SCAN's mean masses were 8% off for the electrons of 12 semiconductors and 13% off for the holes of nine, which were mostly too light."}, "notes": ["A carrier's mass is the harmonic mean over directions.", "The distance to the next band is the least at one k-point, among the states within 0.1 eV of the edge.", "Spin–orbit coupling on its heavy atoms can change the masses markedly.", "The remaining notes are on the crystal's structure and ground state.", "The gap in r²SCAN+rVV10 is typically 20 to 30% too narrow, by our tests."], "structure": {"cell": {"a": 7.22, "b": 8.419, "c": 6.824}, "sites": [["Li", "4a", 0.0872, 0.1233, 0], ["In", "4a", 0.0802, 0.6257, 0.0019], ["Se", "4a", 0.0811, 0.6307, 0.3823], ["Se", "4a", 0.0824, 0.121, 0.3722]], "relaxed_in": "r²SCAN+rVV10", "starting_structure": "a calculated one from the Materials Project"}, "values": {"electron_mass_mₑ": 0.27, "electron_masses_by_direction_mₑ": {"along c": 0.24, "along b": 0.26, "along a": 0.31}, "electron_density_of_states_mass_mₑ": 0.26, "effective_density_of_conduction_states_at_300_K_per_cm3": 3.3e+18, "conduction_bottom_at": "Γ", "distance_to_the_next_conduction_band_eV": 0.68, "hole_mass_mₑ": 1.3, "hole_masses_by_direction_mₑ": {"along a": 0.98, "along c": 1.5, "along b": 1.7}, "hole_density_of_states_mass_mₑ": 1.7, "effective_density_of_valence_states_at_300_K_per_cm3": 5.4e+19, "valence_top_at": "Γ", "distance_to_the_next_valence_band_eV": 0.01}, "ground_state": {"method": "r²SCAN+rVV10", "program": "dft", "energy_above_hull_meV_per_atom": 0, "magnetic_order": "none"}, "run_times": {"this_property": ["r²SCAN+rVV10 single point with band energies, 6 runs (16 atoms, 24 k-points): from 12 s (bands at 30 k-points) to 47 s (bands at 320 k-points) on 16 vCPUs (AMD EPYC), summing to 3.1 min.", "BoltzTraP2, band interpolation and Boltzmann transport (16 atoms, 5 bands, 454 irreducible k-points): 8 s on 4 vCPUs (AMD EPYC).", "Together these used 50 vCPU-minutes."]}}